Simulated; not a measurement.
{"formula": "PtGeTe", "space_group": "P2_13", "property": "large polarons", "method": {"name": "r²SCAN, by Fröhlich's model and Feynman's solution of it, from the band masses, the Born charges and the vibrations at Γ", "program": "dft", "known_error": "In our tests on six simple semiconductors and halides, the electrons' coupling lay within 20% of the value that follows from measurements in five (listed by Devreese, arXiv:cond-mat/0004497) and was half of it in CuCl (whose measured phonon we took from memory), and holes, edges of d or f bands and compounds of Pb, Bi or Po weren't tested."}, "notes": ["Spin–orbit coupling is left out. Where an edge is made of the levels of Pt or Te, other than s levels, it can change that carrier's mass severalfold, and the other values change with the mass.", "Masses are in electron masses, at the polar phonons' energy from each band edge, and α is the Fröhlich coupling. The model leaves out short-range forces, which can trap a carrier whatever its α.", "Here k is in the reciprocal vectors of the cell that is given."], "caution": "Some of these results are doubtful; see the notes after them.", "structure": {"cell": {"a": 6.296}, "sites": [["Pt", "4a", 0.0145, 0.0145, 0.0145], ["Ge", "4a", 0.6214, 0.6214, 0.6214], ["Te", "4a", 0.3768, 0.3768, 0.3768]], "relaxed_in": "r²SCAN", "starting_structure": "a calculated one from the Materials Project"}, "values": {"electron_frohlich_coupling": null, "electron_polaron_binding_meV": null, "electron_polaron_mass_m_e": null, "hole_frohlich_coupling": 0.087, "hole_polaron_binding_meV": 2.1, "hole_polaron_mass_m_e": 0.21, "mean_longitudinal_polar_phonon_meV": 24}, "ground_state": {"method": "r²SCAN", "program": "dft", "energy_above_hull_meV_per_atom": 29, "magnetic_order": "none"}, "notes_on_the_results": {"notes": ["ε∞ is 26.23 and ε₀ is 32.8, and 1/ε∞ − 1/ε₀, as a mean over directions, is 0.00764. The longitudinal polar modes that screen most lie between 18 and 28 meV.", "Electrons, at a point near k = (0.06, 0, 0): the conductivity mass is 1.6, and α uses ⟨√m⟩² = 1.5, over 2 bands. Summed over the polar modes, α is 0.23, and with a mean phonon of 24 meV the length √(ħ/2mω) is 10.2 Å. The polaron is bound by 5.5 meV, and its mass is 1.6. None of these numbers for the electrons counts as a value, since in r²SCAN another valley at a point near k = (0.45, 0.45, 0.45), or a flat stretch of the band, lies within 0.05 eV of their edge, and the model leaves that out.", "Holes, at a point near k = (0.36, 0, 0.33): the conductivity mass is 0.20, and α uses ⟨√m⟩² = 0.23. Summed over the polar modes, α is 0.09, and with a mean phonon of 24 meV the length √(ħ/2mω) is 26.5 Å. The polaron is bound by 2.1 meV, and its mass is 0.21. With the band's anisotropy, the coupling is taken to add to the polaron's mass as α = 0.10 would in a round band. By direction and band, the masses run from about 0.11 to 0.49 or more, so one mass stands for them only roughly.", "With so narrow a calculated gap, ε∞ and a light band's mass can be far off, and the polarons' values with them.", "The remaining notes are on the crystal's structure and ground state.", "The crystal lies 29 meV per atom above another structure of this formula, one built by analogy with a form of PtSiTe, in space group Pbca.", "Without spin–orbit coupling, a narrow gap in r²SCAN of a compound of Sb, Te, Hg or Tl can be too wide as well as too narrow."]}, "run_times": {"this_property": ["r²SCAN DFPT Γ-point phonons, permittivity and Born charges with their ground state (12 atoms, 250 k-points, further k-points of its own for the field's response): 4.4 min on 4 vCPUs (AMD EPYC 9R45).", "r²SCAN single point with band energies, 2 runs (12 atoms, 5×5×5 k-mesh): 22 s (bands at 197 k-points) and 24 s (bands at 99 k-points) on 16 vCPUs.", "r²SCAN single point with band energies, 3 runs (12 atoms, 5×5×5 k-mesh): from 12 s (bands at 1 k-point) to 17 s (bands at 7 k-points) on 4 vCPUs (Intel Xeon), summing to 45 s.", "Together these used 33 vCPU-minutes."]}}